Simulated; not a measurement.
{"series": "A molecule breaks one of a surface atom's bonds (the proton's relay: none; the surface: Si(100)-(2×1), with one Cl on each dimer atom; the site: 1; the bond: to *Ge (a back bond); the atom's end groups: Cl₂; the atom's bonds to the solid: 2; the earlier steps: 1 × Cl₂; the atom's replaced neighbours: 2 Ge)", "what_changes": "the etchant", "about": "These values are gathered from the members' own records, and the series may have further members that aren't given here. A pair of members is compared in the methods that have both. The methods disagree on it if two put it in opposite orders, each by more than any stated margin, and it's otherwise too close to tell if one is within that margin. Signs are counted likewise. A percentage is null where the mean size is within the margin. Agreement between methods doesn't show that they're right.", "quantities": [{"quantity": "the barrier from the lowest earlier minimum on the surface to the saddle, in eV", "methods_and_checks": ["Plane-wave PAW DFT on slabs in the DFT code, with no zero-point terms. A learned potential proposed the structures, r²SCAN+rVV10 converged them, and any other method is a single point on those. Where 17 saddles from the same search were set against experiments, mostly for small molecules on silicon and metals, r²SCAN+rVV10's energy from the gas was off by 0.38 eV on average (70% of their mean size), and too low in 16. Against seven measured activation energies of eliminations from silanes, halodisilanes and germanes in the gas, r²SCAN+rVV10 with zero-point terms was off by 0.18 eV on average (8%), and missed our mark on the changes between like reactions (0.28 eV off, or about 100% of their mean size). On those molecules ωB97M-V (7%) and CCSD(T) (5%) met our marks. The highest step of one atom's removal didn't predict the measured activation energies of eight whole etches of Si and SiO₂, and missed our mark. Three of those, all by halogens or their atoms, had a stage for which no path to a stable product was found, and the other five were off by 0.8 eV on average (about 80%). RPBE has no dispersion term, so can put a state that dispersion binds, as it does a large adsorbed molecule, far too high. The methods' agreement is therefore also counted without it. A value “on a cluster” is a hybrid's on the slab, corrected to the named method on a cluster that is cut from it, and so isn't independent of that hybrid's."], "members": [{"member": "Cl₂", "note": "Its own record lists a doubt. Its layer is crowded, and the value includes that strain or its relief.", "r²SCAN+rVV10": 0.53, "CCSD(T) on a cluster": 0.62, "HSE06-D3(BJ)": 0.59, "rev-vdW-DF2": 0.49, "RPBE": 1.12, "ωB97M-V": 0.61}, {"member": "HCl", "note": "Its own record lists a doubt. Its layer is crowded, and the value includes that strain or its relief. A proton is held on the way by the surface's own Cl, so the surface helps this path as a base or a relay would. ", "r²SCAN+rVV10": 1.36, "CCSD(T) on a cluster": 1.58, "HSE06-D3(BJ)": 1.4, "rev-vdW-DF2": 1.22, "RPBE": 1.54, "ωB97M-V on a cluster": 1.45}], "agreement": {"margin": 0.03, "all methods but CCSD(T) on a cluster and RPBE and ωB97M-V on a cluster": {"on_each_member's_sign": {"agree": 2, "disagree": 0}, "on_each_pair's_order": {"agree": 1, "disagree": 0}}, "all methods": {"on_each_member's_sign": {"agree": 2, "disagree": 0}, "on_each_pair's_order": {"agree": 1, "disagree": 0}}, "HSE06-D3(BJ) against r²SCAN+rVV10": {"on_each_member's_sign": {"agree": 2, "disagree": 0}, "on_each_pair's_order": {"agree": 1, "disagree": 0}, "mean_difference": 0.05, "mean_absolute_difference_as_percent_of_the_mean_size": 5.3, "mean_absolute_difference_in_changes_between_members_as_percent_of_their_mean_size": 2.4}, "rev-vdW-DF2 against r²SCAN+rVV10": {"on_each_member's_sign": {"agree": 2, "disagree": 0}, "on_each_pair's_order": {"agree": 1, "disagree": 0}, "mean_difference": -0.09, "mean_absolute_difference_as_percent_of_the_mean_size": 9.5, "mean_absolute_difference_in_changes_between_members_as_percent_of_their_mean_size": 12.0}, "CCSD(T) on a cluster against r²SCAN+rVV10": {"on_each_member's_sign": {"agree": 2, "disagree": 0}, "on_each_pair's_order": {"agree": 1, "disagree": 0}, "mean_difference": 0.155, "mean_absolute_difference_as_percent_of_the_mean_size": 16.4, "mean_absolute_difference_in_changes_between_members_as_percent_of_their_mean_size": 15.7}, "RPBE against r²SCAN+rVV10": {"on_each_member's_sign": {"agree": 2, "disagree": 0}, "on_each_pair's_order": {"agree": 1, "disagree": 0}, "mean_difference": 0.385, "mean_absolute_difference_as_percent_of_the_mean_size": 40.7, "mean_absolute_difference_in_changes_between_members_as_percent_of_their_mean_size": 49.4}}}, {"quantity": "the largest rise on the whole way from the reactants to the products, any desorption included, in eV", "methods_and_checks": ["Plane-wave PAW DFT on slabs in the DFT code, with no zero-point terms. A learned potential proposed the structures, r²SCAN+rVV10 converged them, and any other method is a single point on those. Where 17 saddles from the same search were set against experiments, mostly for small molecules on silicon and metals, r²SCAN+rVV10's energy from the gas was off by 0.38 eV on average (70% of their mean size), and too low in 16. Against seven measured activation energies of eliminations from silanes, halodisilanes and germanes in the gas, r²SCAN+rVV10 with zero-point terms was off by 0.18 eV on average (8%), and missed our mark on the changes between like reactions (0.28 eV off, or about 100% of their mean size). On those molecules ωB97M-V (7%) and CCSD(T) (5%) met our marks. The highest step of one atom's removal didn't predict the measured activation energies of eight whole etches of Si and SiO₂, and missed our mark. Three of those, all by halogens or their atoms, had a stage for which no path to a stable product was found, and the other five were off by 0.8 eV on average (about 80%). RPBE has no dispersion term, so can put a state that dispersion binds, as it does a large adsorbed molecule, far too high. The methods' agreement is therefore also counted without it. A value “on a cluster” is a hybrid's on the slab, corrected to the named method on a cluster that is cut from it, and so isn't independent of that hybrid's."], "members": [{"member": "Cl₂", "note": "Its own record lists a doubt. Its layer is crowded, and the value includes that strain or its relief.", "r²SCAN+rVV10": 0.53, "CCSD(T) on a cluster": 0.62, "HSE06-D3(BJ)": 0.59, "rev-vdW-DF2": 0.49, "RPBE": 1.23, "ωB97M-V": 0.61}, {"member": "HCl", "note": "Its own record lists a doubt. Its layer is crowded, and the value includes that strain or its relief. A proton is held on the way by the surface's own Cl, so the surface helps this path as a base or a relay would. ", "r²SCAN+rVV10": 1.36, "CCSD(T) on a cluster": 1.58, "HSE06-D3(BJ)": 1.4, "rev-vdW-DF2": 1.22, "RPBE": 1.63, "ωB97M-V on a cluster": 1.45}], "agreement": {"margin": 0.03, "all methods but CCSD(T) on a cluster and RPBE and ωB97M-V on a cluster": {"on_each_member's_sign": {"agree": 2, "disagree": 0}, "on_each_pair's_order": {"agree": 1, "disagree": 0}}, "all methods": {"on_each_member's_sign": {"agree": 2, "disagree": 0}, "on_each_pair's_order": {"agree": 1, "disagree": 0}}, "HSE06-D3(BJ) against r²SCAN+rVV10": {"on_each_member's_sign": {"agree": 2, "disagree": 0}, "on_each_pair's_order": {"agree": 1, "disagree": 0}, "mean_difference": 0.05, "mean_absolute_difference_as_percent_of_the_mean_size": 5.3, "mean_absolute_difference_in_changes_between_members_as_percent_of_their_mean_size": 2.4}, "rev-vdW-DF2 against r²SCAN+rVV10": {"on_each_member's_sign": {"agree": 2, "disagree": 0}, "on_each_pair's_order": {"agree": 1, "disagree": 0}, "mean_difference": -0.09, "mean_absolute_difference_as_percent_of_the_mean_size": 9.5, "mean_absolute_difference_in_changes_between_members_as_percent_of_their_mean_size": 12.0}, "CCSD(T) on a cluster against r²SCAN+rVV10": {"on_each_member's_sign": {"agree": 2, "disagree": 0}, "on_each_pair's_order": {"agree": 1, "disagree": 0}, "mean_difference": 0.155, "mean_absolute_difference_as_percent_of_the_mean_size": 16.4, "mean_absolute_difference_in_changes_between_members_as_percent_of_their_mean_size": 15.7}, "RPBE against r²SCAN+rVV10": {"on_each_member's_sign": {"agree": 2, "disagree": 0}, "on_each_pair's_order": {"agree": 1, "disagree": 0}, "mean_difference": 0.485, "mean_absolute_difference_as_percent_of_the_mean_size": 51.3, "mean_absolute_difference_in_changes_between_members_as_percent_of_their_mean_size": 51.8}}}, {"quantity": "the saddle's energy from the gas, in eV", "methods_and_checks": ["Plane-wave PAW DFT on slabs in the DFT code, with no zero-point terms. A learned potential proposed the structures, r²SCAN+rVV10 converged them, and any other method is a single point on those. Where 17 saddles from the same search were set against experiments, mostly for small molecules on silicon and metals, r²SCAN+rVV10's energy from the gas was off by 0.38 eV on average (70% of their mean size), and too low in 16. Against seven measured activation energies of eliminations from silanes, halodisilanes and germanes in the gas, r²SCAN+rVV10 with zero-point terms was off by 0.18 eV on average (8%), and missed our mark on the changes between like reactions (0.28 eV off, or about 100% of their mean size). On those molecules ωB97M-V (7%) and CCSD(T) (5%) met our marks. The highest step of one atom's removal didn't predict the measured activation energies of eight whole etches of Si and SiO₂, and missed our mark. Three of those, all by halogens or their atoms, had a stage for which no path to a stable product was found, and the other five were off by 0.8 eV on average (about 80%). RPBE has no dispersion term, so can put a state that dispersion binds, as it does a large adsorbed molecule, far too high. The methods' agreement is therefore also counted without it. A value “on a cluster” is a hybrid's on the slab, corrected to the named method on a cluster that is cut from it, and so isn't independent of that hybrid's."], "members": [{"member": "Cl₂", "note": "Its own record lists a doubt. Its layer is crowded, and the value includes that strain or its relief.", "r²SCAN+rVV10": 0.36, "CCSD(T) on a cluster": 0.44, "HSE06-D3(BJ)": 0.41, "rev-vdW-DF2": 0.34, "RPBE": 1.23, "ωB97M-V": 0.42}, {"member": "HCl", "note": "Its own record lists a doubt. Its layer is crowded, and the value includes that strain or its relief. A proton is held on the way by the surface's own Cl, so the surface helps this path as a base or a relay would. ", "r²SCAN+rVV10": 1.18, "CCSD(T) on a cluster": 1.41, "HSE06-D3(BJ)": 1.22, "rev-vdW-DF2": 1.07, "RPBE": 1.63, "ωB97M-V on a cluster": 1.28}], "agreement": {"margin": 0.03, "all methods but CCSD(T) on a cluster and RPBE and ωB97M-V on a cluster": {"on_each_member's_sign": {"agree": 2, "disagree": 0}, "on_each_pair's_order": {"agree": 1, "disagree": 0}}, "all methods": {"on_each_member's_sign": {"agree": 2, "disagree": 0}, "on_each_pair's_order": {"agree": 1, "disagree": 0}}, "HSE06-D3(BJ) against r²SCAN+rVV10": {"on_each_member's_sign": {"agree": 2, "disagree": 0}, "on_each_pair's_order": {"agree": 1, "disagree": 0}, "mean_difference": 0.045, "mean_absolute_difference_as_percent_of_the_mean_size": 5.8, "mean_absolute_difference_in_changes_between_members_as_percent_of_their_mean_size": 1.2}, "rev-vdW-DF2 against r²SCAN+rVV10": {"on_each_member's_sign": {"agree": 2, "disagree": 0}, "on_each_pair's_order": {"agree": 1, "disagree": 0}, "mean_difference": -0.065, "mean_absolute_difference_as_percent_of_the_mean_size": 8.4, "mean_absolute_difference_in_changes_between_members_as_percent_of_their_mean_size": 11.0}, "CCSD(T) on a cluster against r²SCAN+rVV10": {"on_each_member's_sign": {"agree": 2, "disagree": 0}, "on_each_pair's_order": {"agree": 1, "disagree": 0}, "mean_difference": 0.155, "mean_absolute_difference_as_percent_of_the_mean_size": 20.1, "mean_absolute_difference_in_changes_between_members_as_percent_of_their_mean_size": 18.3}, "RPBE against r²SCAN+rVV10": {"on_each_member's_sign": {"agree": 2, "disagree": 0}, "on_each_pair's_order": {"agree": 1, "disagree": 0}, "mean_difference": 0.66, "mean_absolute_difference_as_percent_of_the_mean_size": 85.7, "mean_absolute_difference_in_changes_between_members_as_percent_of_their_mean_size": 51.2}}}, {"quantity": "the adsorption energy, in eV", "methods_and_checks": ["Plane-wave PAW DFT on slabs in the DFT code, with no zero-point terms. A learned potential proposed the structures, r²SCAN+rVV10 converged them, and any other method is a single point on those. Where 17 saddles from the same search were set against experiments, mostly for small molecules on silicon and metals, r²SCAN+rVV10's energy from the gas was off by 0.38 eV on average (70% of their mean size), and too low in 16. Against seven measured activation energies of eliminations from silanes, halodisilanes and germanes in the gas, r²SCAN+rVV10 with zero-point terms was off by 0.18 eV on average (8%), and missed our mark on the changes between like reactions (0.28 eV off, or about 100% of their mean size). On those molecules ωB97M-V (7%) and CCSD(T) (5%) met our marks. The highest step of one atom's removal didn't predict the measured activation energies of eight whole etches of Si and SiO₂, and missed our mark. Three of those, all by halogens or their atoms, had a stage for which no path to a stable product was found, and the other five were off by 0.8 eV on average (about 80%). RPBE has no dispersion term, so can put a state that dispersion binds, as it does a large adsorbed molecule, far too high. The methods' agreement is therefore also counted without it. A value “on a cluster” is a hybrid's on the slab, corrected to the named method on a cluster that is cut from it, and so isn't independent of that hybrid's."], "members": [{"member": "Cl₂", "note": "Its own record lists a doubt. Its layer is crowded, and the value includes that strain or its relief.", "r²SCAN+rVV10": -0.17, "CCSD(T) on a cluster": -0.18, "HSE06-D3(BJ)": -0.19, "rev-vdW-DF2": -0.15, "RPBE": 0.11, "ωB97M-V": -0.18}, {"member": "HCl", "note": "Its own record lists a doubt. Its layer is crowded, and the value includes that strain or its relief.", "r²SCAN+rVV10": -0.18, "CCSD(T) on a cluster": -0.17, "HSE06-D3(BJ)": -0.18, "rev-vdW-DF2": -0.16, "RPBE": 0.09, "ωB97M-V on a cluster": -0.17}], "agreement": {"margin": 0.03, "all methods but CCSD(T) on a cluster and RPBE and ωB97M-V on a cluster": {"on_each_member's_sign": {"agree": 2, "disagree": 0}, "on_each_pair's_order": {"agree": 0, "disagree": 0, "too_close_to_tell": 1}}, "all methods": {"on_each_member's_sign": {"agree": 0, "disagree": 2}, "on_each_pair's_order": {"agree": 0, "disagree": 0, "too_close_to_tell": 1}}, "HSE06-D3(BJ) against r²SCAN+rVV10": {"on_each_member's_sign": {"agree": 2, "disagree": 0}, "on_each_pair's_order": {"agree": 0, "disagree": 0, "too_close_to_tell": 1}, "mean_difference": -0.01, "mean_absolute_difference_as_percent_of_the_mean_size": 5.7, "mean_absolute_difference_in_changes_between_members_as_percent_of_their_mean_size": null}, "rev-vdW-DF2 against r²SCAN+rVV10": {"on_each_member's_sign": {"agree": 2, "disagree": 0}, "on_each_pair's_order": {"agree": 0, "disagree": 0, "too_close_to_tell": 1}, "mean_difference": 0.02, "mean_absolute_difference_as_percent_of_the_mean_size": 11.4, "mean_absolute_difference_in_changes_between_members_as_percent_of_their_mean_size": null}, "CCSD(T) on a cluster against r²SCAN+rVV10": {"on_each_member's_sign": {"agree": 2, "disagree": 0}, "on_each_pair's_order": {"agree": 0, "disagree": 0, "too_close_to_tell": 1}, "mean_difference": 0.0, "mean_absolute_difference_as_percent_of_the_mean_size": 5.7, "mean_absolute_difference_in_changes_between_members_as_percent_of_their_mean_size": null}, "RPBE against r²SCAN+rVV10": {"on_each_member's_sign": {"agree": 0, "disagree": 2}, "on_each_pair's_order": {"agree": 0, "disagree": 0, "too_close_to_tell": 1}, "mean_difference": 0.275, "mean_absolute_difference_as_percent_of_the_mean_size": 157.1, "mean_absolute_difference_in_changes_between_members_as_percent_of_their_mean_size": null}}}, {"quantity": "the reaction energy, in eV", "methods_and_checks": ["Plane-wave PAW DFT on slabs in the DFT code, with no zero-point terms. A learned potential proposed the structures, r²SCAN+rVV10 converged them, and any other method is a single point on those. Where 17 saddles from the same search were set against experiments, mostly for small molecules on silicon and metals, r²SCAN+rVV10's energy from the gas was off by 0.38 eV on average (70% of their mean size), and too low in 16. Against seven measured activation energies of eliminations from silanes, halodisilanes and germanes in the gas, r²SCAN+rVV10 with zero-point terms was off by 0.18 eV on average (8%), and missed our mark on the changes between like reactions (0.28 eV off, or about 100% of their mean size). On those molecules ωB97M-V (7%) and CCSD(T) (5%) met our marks. The highest step of one atom's removal didn't predict the measured activation energies of eight whole etches of Si and SiO₂, and missed our mark. Three of those, all by halogens or their atoms, had a stage for which no path to a stable product was found, and the other five were off by 0.8 eV on average (about 80%). RPBE has no dispersion term, so can put a state that dispersion binds, as it does a large adsorbed molecule, far too high. The methods' agreement is therefore also counted without it. A value “on a cluster” is a hybrid's on the slab, corrected to the named method on a cluster that is cut from it, and so isn't independent of that hybrid's."], "members": [{"member": "Cl₂", "note": "Its own record lists a doubt. Its layer is crowded, and the value includes that strain or its relief.", "r²SCAN+rVV10": -2.59, "CCSD(T) on a cluster": -2.5, "HSE06-D3(BJ)": -2.46, "rev-vdW-DF2": -2.36, "RPBE": -1.37, "ωB97M-V": -2.65}, {"member": "HCl", "note": "Its own record lists a doubt. Its layer is crowded, and the value includes that strain or its relief.", "r²SCAN+rVV10": -1.03, "CCSD(T) on a cluster": -0.99, "HSE06-D3(BJ)": -0.95, "rev-vdW-DF2": -0.83, "RPBE": -0.23, "ωB97M-V on a cluster": -1.07}], "agreement": {"margin": 0.03, "all methods but CCSD(T) on a cluster and RPBE and ωB97M-V on a cluster": {"on_each_member's_sign": {"agree": 2, "disagree": 0}, "on_each_pair's_order": {"agree": 1, "disagree": 0}}, "all methods": {"on_each_member's_sign": {"agree": 2, "disagree": 0}, "on_each_pair's_order": {"agree": 1, "disagree": 0}}, "HSE06-D3(BJ) against r²SCAN+rVV10": {"on_each_member's_sign": {"agree": 2, "disagree": 0}, "on_each_pair's_order": {"agree": 1, "disagree": 0}, "mean_difference": 0.105, "mean_absolute_difference_as_percent_of_the_mean_size": 5.8, "mean_absolute_difference_in_changes_between_members_as_percent_of_their_mean_size": 3.2}, "rev-vdW-DF2 against r²SCAN+rVV10": {"on_each_member's_sign": {"agree": 2, "disagree": 0}, "on_each_pair's_order": {"agree": 1, "disagree": 0}, "mean_difference": 0.215, "mean_absolute_difference_as_percent_of_the_mean_size": 11.9, "mean_absolute_difference_in_changes_between_members_as_percent_of_their_mean_size": 1.9}, "CCSD(T) on a cluster against r²SCAN+rVV10": {"on_each_member's_sign": {"agree": 2, "disagree": 0}, "on_each_pair's_order": {"agree": 1, "disagree": 0}, "mean_difference": 0.065, "mean_absolute_difference_as_percent_of_the_mean_size": 3.6, "mean_absolute_difference_in_changes_between_members_as_percent_of_their_mean_size": 3.2}, "RPBE against r²SCAN+rVV10": {"on_each_member's_sign": {"agree": 2, "disagree": 0}, "on_each_pair's_order": {"agree": 1, "disagree": 0}, "mean_difference": 1.01, "mean_absolute_difference_as_percent_of_the_mean_size": 55.8, "mean_absolute_difference_in_changes_between_members_as_percent_of_their_mean_size": 26.9}}}]}